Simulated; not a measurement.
{"conductor": "Mo (bcc)", "grain_boundary": "asymmetric 52.2° boundary (3 -4 0)/(2 -11 10) (Σ75)", "guest": "H", "series": ["One H atom in each repeat of the asymmetric 52.2° boundary (3 -4 0)/(2 -11 10) (Σ75) of Mo (bcc)"], "method_of_the_energies": "Plane-wave PAW DFT in our DFT code, at 0 K, without vibrations or spin–orbit coupling. The periodic cell has 296 atoms, and two boundaries about 16 Å apart, which an inversion makes alike. r²SCAN relaxed its atoms (to 0.015 eV/Å, on a coarser mesh, and without the program's test for saddles) and its third vector. The energies are single points on a mesh of 14 k-points in the whole zone, in a single layer along the normal, with a Gaussian smearing of 0.15 eV extrapolated to none, and with the search for lower electronic states on. Those in PBEsol and RPBE are on r²SCAN's structures, scaled evenly to each method's own bulk volume. The plane waves fade out smoothly around 540 eV in r²SCAN, 510 eV in PBEsol and 510 eV in RPBE. The segregation energy is the cost of moving the guest to the boundary from the perfect crystal, so a negative one favours the boundary. In the perfect crystal the guest has the lowest of 2 forms that r²SCAN relaxed, in holes that a learned potential proposed or in an atom's place. That cell is fixed, and has 144 sites and 64 k-points. Any of the host's atoms that are gained or lost count at the bulk's energy. The clean boundary has the same cutoffs and k-points.", "method_of_the_resistance": "Landauer transmission at zero bias between two semi-infinite perfect crystals, from plane-wave PAW DFT in our DFT code, in r²SCAN, PBEsol and LAK (the meta-GGA of Lebeda, Aschebrock and Kümmel), all on one structure. The junction's potential comes from a slab of 437 atoms, with about 15 Å or more of each crystal, k-points that span 38 Å or more, a Gaussian smearing of 0.1 eV and no search for lower electronic states. Each crystal's potential comes from a bulk run of its own. The plane waves fade out smoothly around 540 eV in r²SCAN, 510 eV in PBEsol and 570 eV in LAK. The conductance per area, G, is averaged over the electrons' energies at 300 K, with the atoms at rest, and is summed over 32 inequivalent k-points in r²SCAN, on a fixed mesh of 10×6. With G₁ and G₂ the perfect crystals' ballistic conductances, the specific resistance is 1/G − (1/G₁ + 1/G₂)/2, a formula that takes the arriving electrons' directions to be randomised. 1 fΩ m² is 10⁻¹⁵ Ω m². The junction is one boundary of the periodic cell, cut midway to the next on each side, and not relaxed again. The program's second, refined self-consistent run was left out.", "structure_found_by": "The clean boundary is the lowest that r²SCAN relaxed after a search on learned potentials. The learned potential PET-MAD relaxed one H atom in each of 250 of the boundary's holes, which gave 210 unlike sites that lie within 4 Å of its plane and beside a disturbed atom. This series takes that potential's three lowest, and others spread evenly over its ranks. This one was number 107 from the lowest, and r²SCAN relaxed it, with no annealing. The guests repeat with the cell.", "tests": "For three lone O and C atoms at such boundaries in Ru and Cu, finer meshes at the boundary changed the segregation energy by at most 0.025 eV (2.5%). A finer sum over k-points, with 15 Å of each crystal in place of 11, changed the added resistance by at most 3% of itself. Thicker grains weren't tested with a guest. Without one, grains about 1.7 times as thick changed the resistance by 7% in MoSi2, by 4% in Cu and by under 2% in seven other conductors. On 15 ordered grain boundaries in 11 conductors, 25 Å of each crystal in the slab changed the resistance by at most 0.5%. As a second code, SIESTA with TBtrans repeated 21 of our smaller general boundaries and faults in PBEsol, on the same structures and by the same formula. Of those, 9 had guests, and all were drawn at random. Our DFT code's whole resistance differed from SIESTA's by a median 0.9%, and by at most 19%.", "lab_check": "We found no usable measurement of what a known amount of an impurity adds to a boundary's resistance. On elemental metals' clean boundaries this method missed its lab check, as in earlier studies, since real polycrystals resisted up to several times as much. These energies haven't been compared with measurements.", "geometry": {"chosen": "At random, from the boundaries with unlike planes on the two sides that fit a small periodic cell, are turned by over 15° and lie over 10° from a symmetric one, leaving out those near Σ3 to Σ11. It stands for a general boundary, but isn't a draw from a real film's.", "lower grain": {"plane": "(3 -4 0)", "along_x": "[0 0 -1]"}, "upper grain": {"plane": "(2 -11 10)", "along_x": "[-1 -2 -2]"}, "disorientation_deg": 52.2, "that_smallest_equivalent_rotation's_axis_from_the_boundary's_normal_deg": 90, "sigma": 75, "largest_strain_of_either_grain_in_the_plane_percent": 0.0, "r²SCAN_lattice_constants_A": [3.151, 3.151, 3.151]}, "guests_per_nm2": 0.67, "segregation_energy_eV": {"r²SCAN": -0.21, "PBEsol": -0.23, "RPBE": -0.21}, "resistance": {"r²SCAN": {"specific_resistance_fOhm_m2": 0.957, "conductance_per_fOhm_m2": 0.5536, "perfect_crystal's_ballistic_conductance_per_fOhm_m2": {"lower grain": 1.19, "upper grain": 1.17}, "percent_of_channels_reflected": {"lower grain": 53.4, "upper grain": 52.6}, "percent_that_must_reflect_for_want_of_a_channel_at_the_same_wavevector_of_this_cell": {"lower grain": 6.0, "upper grain": 4.0}, "change_in_the_resistance_on_every_other_k_point_percent": -0.2}, "PBEsol": {"specific_resistance_fOhm_m2": 0.917, "conductance_per_fOhm_m2": 0.575, "perfect_crystal's_ballistic_conductance_per_fOhm_m2": {"lower grain": 1.22, "upper grain": 1.21}, "percent_of_channels_reflected": {"lower grain": 53.1, "upper grain": 52.4}, "percent_that_must_reflect_for_want_of_a_channel_at_the_same_wavevector_of_this_cell": {"lower grain": 5.0, "upper grain": 4.0}, "change_in_the_resistance_on_every_other_k_point_percent": 0.1}, "LAK": {"specific_resistance_fOhm_m2": 1.01, "conductance_per_fOhm_m2": 0.5278, "perfect_crystal's_ballistic_conductance_per_fOhm_m2": {"lower grain": 1.15, "upper grain": 1.13}, "percent_of_channels_reflected": {"lower grain": 53.9, "upper grain": 53.2}, "percent_that_must_reflect_for_want_of_a_channel_at_the_same_wavevector_of_this_cell": {"lower grain": 6.0, "upper grain": 4.0}, "change_in_the_resistance_on_every_other_k_point_percent": -0.2}}, "its_range_across_methods_as_percent_of_their_mean": 10.2, "resistivity_that_one_such_boundary_across_a_line_every_10_nm_would_add_uOhm_cm": {"r²SCAN": 9.57, "PBEsol": 9.17, "LAK": 10.1}, "the_clean_boundary": {"r²SCAN_energy_J_m2": 2.03, "specific_resistance_fOhm_m2": {"r²SCAN": 0.945, "PBEsol": 0.906, "LAK": 0.999}}, "added_resistance": {"fOhm_m2": {"r²SCAN": 0.013, "PBEsol": 0.011, "LAK": 0.016}, "as_percent_of_the_clean": {"r²SCAN": 1.4, "PBEsol": 1.2, "LAK": 1.6}, "agreement": "It's within our margin of 1.5% in some of the methods.", "fOhm_m2_on_every_other_k_point": {"r²SCAN": 0.014, "PBEsol": 0.012, "LAK": 0.016}}, "the_boundary": {"about": "In r²SCAN, against the perfect crystal with as many atoms. An atom is disturbed if its dozen or so nearest neighbours lie, as a root mean square, over 0.27 Å from their places on either side. Those counts, the distances and the holes are of the host's atoms alone. A guest's neighbours reach to 1.25 times its shortest bond to another element, allowing for the atoms' sizes.", "guests": [{"height_over_the_boundary's_plane_A": -0.8, "neighbours_A": [["Mo", 1.83], ["Mo", 1.85], ["Mo", 1.87], ["Mo", 1.87]], "Voronoi_volume_A3": 9.2, "Bader_charge_e": -0.55}], "the_guest_in_the_bulk": {"sort": "an added atom", "neighbours_A": [["Mo", 1.83], ["Mo", 1.83], ["Mo", 1.83], ["Mo", 1.84]], "Voronoi_volume_A3": 8.8, "Bader_charge_e": -0.56}, "farthest_that_a_host_atom_moved_A": 0.18, "with_the_guests": {"repeat's_area_A2": 148.9, "excess_volume_A3_per_A2": 0.25, "disturbed_atoms_per_nm2": 30.9, "thickness_of_their_layer_A": 5.3, "change_in_pairs_within_3.8_A_per_nm2": {"Mo–Mo": -6.0}, "shortest_distances_A": {"Mo–Mo": {"here": 2.39, "in_the_bulk": 2.73}}, "roomiest_hole's_distance_to_its_atoms_A": {"here": 2.23, "in_the_bulk": 1.76}}, "clean": {"repeat's_area_A2": 148.9, "excess_volume_A3_per_A2": 0.23, "disturbed_atoms_per_nm2": 31.6, "thickness_of_their_layer_A": 5.2, "change_in_pairs_within_3.8_A_per_nm2": {"Mo–Mo": -7.4}, "shortest_distances_A": {"Mo–Mo": {"here": 2.39, "in_the_bulk": 2.73}}, "roomiest_hole's_distance_to_its_atoms_A": {"here": 2.23, "in_the_bulk": 1.76}}}, "structure": {"repeat_in_the_plane_A": [[9.4523, 0.0, 0.0], [-3.1508, 15.7539, 0.0]], "lower_crystal": {"fills_the_heights_below_A": -0.158, "vectors_A": [[-3.1508, 0.0, 0.0], [0.0, -15.7539, 0.0], [1.5754, -2.2055, 0.3151]], "atoms_A": [["Mo", 4.726, 7.877, 0.0]]}, "atoms_between_A": [["Mo", 4.726, 7.878, -0.005], ["Mo", -1.575, 7.877, 0.0], ["Mo", 1.575, 7.876, 0.005], ["Mo", 3.18, 5.677, 0.295], ["Mo", 6.329, 5.674, 0.296], ["Mo", 0.031, 5.673, 0.306], ["Mo", 1.617, 3.467, 0.6], ["Mo", 4.766, 3.469, 0.603], ["Mo", 7.918, 3.465, 0.61], ["Mo", 3.172, 1.253, 0.921], ["Mo", 6.314, 1.252, 0.926], ["Mo", 0.017, 1.252, 0.93], ["Mo", -1.596, 14.807, 1.271], ["Mo", 4.7, 14.809, 1.276], ["Mo", 1.552, 14.807, 1.288], ["Mo", 6.253, 12.618, 1.593], ["Mo", -0.044, 12.621, 1.597], ["Mo", 3.102, 12.614, 1.613], ["Mo", -1.623, 10.401, 1.893], ["Mo", 4.68, 10.405, 1.908], ["Mo", 1.535, 10.404, 1.917], ["Mo", 0.006, 8.179, 2.205], ["Mo", 6.288, 8.176, 2.21], ["Mo", 3.152, 8.178, 2.221], ["Mo", 7.92, 5.981, 2.523], ["Mo", 4.765, 5.992, 2.524], ["Mo", 1.619, 5.974, 2.532], ["Mo", 3.212, 3.806, 2.783], ["Mo", 6.37, 3.812, 2.784], ["Mo", 0.063, 3.798, 2.801], ["Mo", 1.622, 1.566, 3.077], ["Mo", 4.771, 1.564, 3.093], ["Mo", 7.915, 1.553, 3.1], ["Mo", 6.248, 15.102, 3.5], ["Mo", -0.047, 15.104, 3.524], ["Mo", 3.084, 15.118, 3.544], ["Mo", -1.662, 12.941, 3.798], ["Mo", 4.635, 12.963, 3.821], ["Mo", 1.485, 12.981, 3.854], ["Mo", -0.086, 10.75, 4.059], ["Mo", 6.206, 10.748, 4.072], ["Mo", 3.064, 10.715, 4.101], ["Mo", -1.605, 8.471, 4.34], ["Mo", 1.612, 8.448, 4.406], ["Mo", 4.702, 8.486, 4.425], ["Mo", 6.397, 6.249, 4.79], ["Mo", 3.239, 6.269, 4.79], ["Mo", 0.088, 6.243, 4.812], ["Mo", 4.861, 4.122, 4.963], ["Mo", 1.721, 4.086, 5.021], ["Mo", 8.027, 4.108, 5.023], ["Mo", 3.279, 1.885, 5.154], ["Mo", 0.143, 1.878, 5.157], ["Mo", 6.436, 1.905, 5.158], ["Mo", -1.734, 15.4, 5.727], ["Mo", 4.474, 15.367, 5.879], ["Mo", 6.094, 13.319, 6.116], ["Mo", 2.893, 13.221, 6.134], ["Mo", -0.252, 13.223, 6.145], ["Mo", 1.394, 11.005, 6.21], ["Mo", -1.788, 11.061, 6.212], ["Mo", 1.318, 15.394, 6.219], ["Mo", 4.553, 11.101, 6.224], ["Mo", -0.095, 8.79, 6.318], ["Mo", 6.262, 8.743, 6.452], ["Mo", 3.18, 8.726, 6.655], ["H", 5.133, 3.816, 6.787], ["Mo", 4.954, 6.588, 7.118], ["Mo", 8.232, 1.86, 7.213], ["Mo", 1.796, 6.371, 7.24], ["Mo", 3.407, 4.284, 7.244], ["Mo", -1.293, 6.599, 7.245], ["Mo", 0.296, 4.144, 7.257], ["Mo", 1.997, 1.877, 7.259], ["Mo", 5.137, 2.016, 7.305], ["Mo", 6.756, 4.442, 7.354], ["Mo", 1.08, 8.781, 8.397], ["Mo", -1.612, 9.435, 8.435], ["Mo", 5.213, 10.128, 8.46], ["Mo", 2.64, 11.024, 8.466], ["Mo", -0.054, 11.654, 8.506], ["Mo", 4.196, 13.188, 8.51], ["Mo", 6.774, 12.362, 8.509], ["Mo", -1.153, 14.654, 8.595], ["Mo", 1.475, 13.875, 8.604], ["Mo", 5.68, 15.37, 8.742], ["Mo", 6.177, 0.27, 8.955], ["Mo", 3.48, 0.999, 9.216], ["Mo", 0.724, 1.881, 9.397], ["Mo", 7.566, 2.679, 9.451], ["Mo", 2.292, 4.075, 9.558], ["Mo", 4.947, 3.34, 9.57], ["Mo", -0.321, 4.884, 9.667], ["Mo", 3.925, 6.262, 9.705], ["Mo", 6.505, 5.586, 9.718], ["Mo", 1.374, 6.933, 10.105], ["Mo", -1.212, 7.692, 10.201], ["Mo", 5.615, 8.387, 10.24], ["Mo", 3.058, 9.175, 10.409], ["Mo", 0.427, 9.981, 10.592], ["Mo", 7.252, 10.687, 10.643], ["Mo", 4.635, 11.419, 10.684], ["Mo", 2.005, 12.18, 10.765], ["Mo", -0.649, 12.907, 10.81], ["Mo", 6.186, 13.639, 10.871], ["Mo", 3.553, 14.357, 10.983], ["Mo", 0.896, 15.06, 11.106], ["Mo", 1.394, 0.042, 11.236], ["Mo", 8.194, 0.776, 11.35], ["Mo", 5.564, 1.511, 11.463], ["Mo", 2.916, 2.245, 11.602], ["Mo", 0.283, 3.005, 11.711], ["Mo", 7.112, 3.739, 11.801], ["Mo", 4.476, 4.476, 11.865], ["Mo", 1.875, 5.195, 12.0], ["Mo", -0.761, 5.93, 12.13], ["Mo", 6.084, 6.658, 12.204], ["Mo", 3.492, 7.403, 12.326], ["Mo", 0.877, 8.144, 12.478], ["Mo", -1.748, 8.885, 12.576], ["Mo", 5.111, 9.618, 12.671], ["Mo", 2.511, 10.368, 12.776], ["Mo", -0.129, 11.12, 12.884], ["Mo", 6.691, 11.858, 12.962], ["Mo", 4.073, 12.584, 13.047], ["Mo", 1.433, 13.311, 13.147], ["Mo", -1.207, 14.049, 13.242], ["Mo", 5.61, 14.772, 13.343], ["Mo", 2.97, 15.497, 13.452], ["Mo", 3.489, 0.478, 13.566], ["Mo", 0.842, 1.206, 13.675], ["Mo", 7.658, 1.939, 13.781], ["Mo", 5.033, 2.677, 13.889], ["Mo", 2.411, 3.413, 13.993], ["Mo", -0.22, 4.149, 14.102], ["Mo", 6.603, 4.884, 14.206], ["Mo", 3.997, 5.621, 14.307], ["Mo", 1.384, 6.357, 14.427], ["Mo", -1.241, 7.094, 14.537], ["Mo", 5.598, 7.835, 14.643], ["Mo", 2.994, 8.577, 14.752], ["Mo", 0.372, 9.319, 14.864], ["Mo", 7.197, 10.057, 14.97], ["Mo", 4.582, 10.795, 15.07], ["Mo", 1.961, 11.532, 15.173], ["Mo", -0.672, 12.267, 15.275], ["Mo", 6.149, 12.999, 15.375], ["Mo", 3.518, 13.73, 15.474], ["Mo", 0.883, 14.459, 15.578], ["Mo", -1.754, 15.188, 15.684]], "upper_crystal": {"fills_the_heights_above_A": 15.737, "vectors_A": [[-9.4523, 0.0, 0.0], [3.1508, -15.7539, 0.0], [-2.6256, 0.7352, 0.105]], "atoms_A": [["Mo", 1.397, -0.566, 15.684]]}}, "run_times": ["relaxations of the guest in the boundary's holes, on the learned potential PET-MAD (296 atoms): 1,130 s on 32 vCPUs (AMD EPYC).", "r²SCAN relaxation of the boundary with its guest, in our DFT code (296 atoms): 1,180 s on 32 vCPUs (AMD EPYC 9755).", "r²SCAN single points of the grains' perfect crystals, in our DFT code, 2 runs (1 atoms): 7 to 11 s each on one H200.", "r²SCAN relaxation of the clean boundary, in our DFT code (294 atoms): 13 s on one H200.", "relaxations of the guest in the perfect crystal's holes, on the learned potential PET-MAD (145 atoms): 51 s on 32 vCPUs (Intel Xeon).", "r²SCAN relaxation of the guest in the perfect crystal, in our DFT code, 2 runs (144 to 145 atoms): 21 to 32 s each on one H200.", "r²SCAN single point of the perfect supercell, in our DFT code, 2 runs (144 atoms): 8 to 79 s each on one H200.", "r²SCAN single point of the guest in the perfect crystal, in our DFT code (145 atoms): 84 s on one H200.", "PBEsol relaxation of the bulk, in our DFT code (1 atoms): 7 s on 16 vCPUs (AMD EPYC).", "PBEsol single point of the guest in the perfect crystal, in our DFT code (145 atoms): 65 s on one H200.", "PBEsol single point of the perfect supercell, in our DFT code (144 atoms): 38 s on one H200.", "RPBE relaxation of the bulk, in our DFT code (1 atoms): 9 s on 16 vCPUs (AMD EPYC).", "RPBE single point of the guest in the perfect crystal, in our DFT code (145 atoms): 60 s on one H200.", "RPBE single point of the perfect supercell, in our DFT code (144 atoms): 38 s on one H200.", "r²SCAN single point of the bicrystal with its guests, in our DFT code (296 atoms): 171 s on one H100.", "PBEsol single point of the bicrystal with its guests, in our DFT code (296 atoms): 91 s on one H100.", "PBEsol single points of the grains' perfect crystals, in our DFT code (1 atoms): 12 s on one H200.", "RPBE single point of the bicrystal with its guests, in our DFT code (296 atoms): 102 s on one H100.", "RPBE single points of the grains' perfect crystals, in our DFT code (1 atoms): 12 s on one H200.", "r²SCAN single point of the bicrystal, in our DFT code (294 atoms): 154 s on one H200.", "PBEsol single point of the bicrystal, in our DFT code (294 atoms): 83 s on one H200.", "RPBE single point of the bicrystal, in our DFT code (294 atoms): 97 s on one H100.", "r²SCAN transmission in our DFT code (437 atoms): 919 s on one H100.", "PBEsol transmission in our DFT code (437 atoms): 832 s on one H100.", "LAK transmission in our DFT code (437 atoms): 1,052 s on one H100.", "r²SCAN transmission in our DFT code (436 atoms): 521 s on one H200.", "PBEsol transmission in our DFT code (436 atoms): 451 s on one H200.", "LAK transmission in our DFT code (436 atoms): 591 s on one H200.", "r²SCAN relaxation of the boundary with its guests taken out again, in our DFT code (294 atoms): 485 s on 32 vCPUs (Intel Xeon)."]}